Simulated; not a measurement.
{"formula": "Y3Pt4Ge13", "space_group": "R3c", "property": "electric field gradients and quadrupole couplings", "method": {"name": "r²SCAN", "program": "dft", "known_error": "These runs use's own PAW data, which differ from the ground state's."}, "notes": ["The gradients are for atoms at rest. Vzz is the tensor's principal value of largest size. A coupling is the size of eQVzz/h, for the isotope's tabulated quadrupole moment Q (Stone, IAEA, INDC(NDS)-0833, 2021). A site's number counts its element's sites in the structure's order.", "Spin–orbit coupling is left out, which can move the gradients at and beside Pt. In our tests it moved some heavy elements' by next to nothing, and Bi's in Bi₂Se₃ by over half."], "values": {"sites": {"Y": {"Vzz_1e21_V_per_m2": 5.21, "asymmetry": 0.18}, "Pt1": {"Vzz_1e21_V_per_m2": 5.06, "asymmetry": 0.0, "Vzz_axis": "along c"}, "Pt2": {"Vzz_1e21_V_per_m2": 5.65, "asymmetry": 0.36, "Vzz_axis": "at 82° to its shortest bond (to Ge)"}, "Ge1": {"Vzz_1e21_V_per_m2": 2.1, "asymmetry": 0.0, "isotope": "73Ge", "quadrupole_coupling_size_MHz": 9.95, "highest_NQR_line_MHz": 1.66}, "Ge2": {"Vzz_1e21_V_per_m2": 5.24, "asymmetry": 0.25, "isotope": "73Ge", "quadrupole_coupling_size_MHz": 24.8, "highest_NQR_line_MHz": 4.12}, "Ge3": {"Vzz_1e21_V_per_m2": 9.71, "asymmetry": 0.46, "isotope": "73Ge", "quadrupole_coupling_size_MHz": 46.0, "highest_NQR_line_MHz": 7.54}, "Ge4": {"Vzz_1e21_V_per_m2": 9.3, "asymmetry": 0.51, "isotope": "73Ge", "quadrupole_coupling_size_MHz": 44.1, "highest_NQR_line_MHz": 7.18}, "Ge5": {"Vzz_1e21_V_per_m2": 2.25, "asymmetry": 0.6, "isotope": "73Ge", "quadrupole_coupling_size_MHz": 10.6, "highest_NQR_line_MHz": 1.72}}}, "structure": {"cell": {"a": 12.767, "c": 15.735}, "sites": [["Y", "18b", 0.0025, 0.2513, 0], ["Pt", "6a", 0, 0, 0.5001], ["Pt", "18b", 0.1624, 0.3332, 0.8353], ["Ge", "6a", 0, 0, 0.2438], ["Ge", "18b", 0.0145, 0.15, 0.615], ["Ge", "18b", 0.0356, 0.4328, 0.8562], ["Ge", "18b", 0.1624, 0.4903, 0.0869], ["Ge", "18b", 0.1772, 0.4628, 0.4647]], "relaxed_in": "r²SCAN", "starting_structure": "a calculated one from the Materials Project"}, "ground_state": {"method": "r²SCAN", "program": "dft", "energy_above_hull_meV_per_atom": 95, "magnetic_order": "none"}, "notes_on_the_results": {"notes": ["By Löwdin's projections in the DFT code, Pt1's d orbitals hold 8.90 electrons, and dxy + dx²−y² − (dxz + dyz)/2 − dz² is +0.04, with z along the axis of Vzz; Pt2's d orbitals hold 8.89 electrons, and dxy + dx²−y² − (dxz + dyz)/2 − dz² is +0.08, with z along the axis of Vzz. These counts move charge from anions to cations, so they compare only between sites with like neighbours, and to about 0.03 electron. A positive imbalance makes Vzz more positive, but uneven p orbitals, which aren't counted, often outweigh it.", "The gradient at Pt1 and Pt2 is what is left of large parts that cancel.", "At Y, Ge1, Ge2, Ge3, Ge4 and Ge5, a coarser mesh of k-points may change the gradient by up to a quarter, or by 0.04 × 10²¹ V/m² where it is small.", "We haven't compared a gradient at Pt1 and Pt2 with measurement, so the known error doesn't cover it."]}, "run_times": {"this_property": ["r²SCAN single point with electric field gradients (40 atoms, 128 k-points): 5.3 min on 4 vCPUs (Intel Xeon).", "r²SCAN single point with electric field gradients on a coarser k-mesh as a check (40 atoms, 108 k-points): 2.8 min on 4 vCPUs (Intel Xeon).", "r²SCAN single point (40 atoms, 128 k-points): 2.0 min on 16 vCPUs (AMD EPYC).", "Together these used 65 vCPU-minutes."]}}